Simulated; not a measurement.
{"formula": "Rb2C6O4Br2·2H2O", "space_group": "P2_1/c", "property": "band gap under pressure", "method": {"name": "r²SCAN+rVV10, from cells of slightly less and more volume with the shape and atoms relaxed, at 0 K", "program": "dft", "known_error": "In our tests of r²SCAN on nine mostly stiff crystals without moments, the gap's dE/d ln V was on average 1.0 eV from the measured one and its dE/dP 7 meV per GPa, though a soft crystal's error per GPa can be many times that."}, "notes": ["The remaining notes are on the crystal's structure and ground state.", "The gap in r²SCAN+rVV10 is typically 20 to 30% too narrow, by our tests."], "caution": "The crystal's structure or ground state is in some doubt; see the notes after the results.", "structure": {"cell": {"a": 3.899, "b": 9.417, "c": 15.184, "beta": 100.51}, "sites": [["Rb", "4e", 0.1274, 0.1624, 0.2989], ["H", "4e", 0.4936, 0.0715, 0.7547], ["H", "4e", 0.4042, 0.1436, 0.6615], ["C", "4e", 0.3748, 0.643, 0.4956], ["C", "4e", 0.3737, 0.5667, 0.5744], ["C", "4e", 0.4899, 0.5877, 0.4202], ["O", "4e", 0.2721, 0.6147, 0.6423], ["O", "4e", 0.344, 0.0629, 0.6954], ["O", "4e", 0.4904, 0.6524, 0.3487], ["Br", "4e", 0.2231, 0.6649, 0.9915]], "relaxed_in": "r²SCAN+rVV10", "starting_structure": "a measured one from the Crystallography Open Database"}, "values": {"gap_slope_with_pressure_meV_per_GPa": -63.4, "gap_slope_with_log_volume_eV": 1.27, "least_direct_gap_slope_with_log_volume_eV": 1.18, "hydrostatic_bulk_modulus_GPa": 20.0}, "ground_state": {"method": "r²SCAN+rVV10", "program": "dft", "energy_above_hull_meV_per_atom": 250, "band_gap_eV": 1.55, "magnetic_order": "none"}, "notes_on_the_results": {"notes": ["With 2% less and more volume (steps of 0.02 in ln V), and the shape and atoms relaxed, the pressure changes by +0.43 and −0.37 GPa, which is a bulk modulus of 20.0 GPa. Each 1% of volume changes a by 0.64%, b by 0.17% and c by 0.13%, and the angles too.", "The r²SCAN+rVV10 gap changes by −26 meV when squeezed and by +25 meV when stretched, so dE/d ln V is 1.27 eV and dE/dP is −63.4 meV per GPa.", "The least direct gap changes by −24 meV when squeezed and by +23 meV when stretched, so its dE/d ln V is 1.18 eV and its dE/dP is −58.9 meV per GPa.", "The remaining notes are on the crystal's structure and ground state.", "Its volume ends 5% smaller than in the measured structure from which it began."]}, "run_times": {"this_property": ["r²SCAN+rVV10 relaxation in a fixed cell, 7 runs (40 atoms, 72 k-points): from 24 s (3 steps) to 60 s (7 steps) on 16 vCPUs (AMD EPYC), summing to 4.6 min.", "r²SCAN+rVV10 single point with band energies, 3 runs (40 atoms, 20 k-points): from 12 s to 14 s (both of those: bands at 29 k-points) on 16 vCPUs (AMD EPYC), summing to 39 s.", "Together these used 84 vCPU-minutes."]}}